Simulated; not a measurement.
{"formula": "Rb2Cu2TiS4", "space_group": "P4_2/mcm", "property": "point defect", "of": {"defect": "S vacancy"}, "method": {"name": "DD-RSH-CAM supercell at one k-point, with the atoms held where r²SCAN left them after a search in PBEsol, and corrected for its size", "program": "Our DFT code for the hybrid's energies, with VASP 6.6.1 for the search and the defect's orbitals, our DFT code for the band gap and the permittivities, and pydefect 0.10.1 for the correction", "known_error": "Seven anion vacancies' levels were 0.2 eV from measured ones on average. Those checks against measurement, and any on this hybrid's levels in the notes, took its energies from VASP, and weren't repeated with our DFT code's, which are used here."}, "notes": ["Charges from +2 to 0 were calculated, in a supercell of 72 atoms whose images lie 11.2 Å apart. There, at one mean-value k-point, away from Γ, VASP relaxed six defect structures with PBEsol, and then, with r²SCAN, the best at each charge that the defect held. A relaxation stops, often at its first step in the second functional, once it is predicted to gain under 4 meV more in the first or 8 meV in the second, and that gain is counted. One that runs out of steps may have up to 50 meV left. The size correction (after Kumagai and Oba) uses a static permittivity of 7.1 to 8.1 by axis.", "The remaining notes are on the crystal's structure and ground state.", "r²SCAN puts Cu's and Ag's filled d levels too high, so such a compound's gap is typically 0.6 to 1.1 eV too narrow, and can close."], "caution": "Some of these results are doubtful; see the notes after them.", "structure": {"cell": {"a": 5.591, "c": 13.294}, "sites": [["Rb", "4i", 0.2611, 0.2611, 0], ["Cu", "4e", 0, 0.5, 0.25], ["Ti", "2b", 0, 0, 0.25], ["S", "8o", 0.2387, 0.2387, 0.3454]], "relaxed_in": "r²SCAN", "starting_structure": "a measured one from the Crystallography Open Database"}, "values": {"host_band_gap_eV": 3.59, "stable_charges": [1, 0], "further_charges_may_be_stable": true, "transition_levels": [{"charges": "+1/0", "above_valence_band_eV": 2.35, "below_conduction_band_eV": 1.23}]}, "ground_state": {"method": "r²SCAN", "program": "our DFT code", "energy_above_hull_meV_per_atom": 0, "magnetic_order": "none"}, "notes_on_the_results": {"notes": ["VASP then ran DD-RSH-CAM on three of the defect's structures and on the perfect cell, with the atoms held. Those are the states that were stable in r²SCAN or might become so, and the hybrid hasn't tested any other charge. The valence-band top is the perfect cell's highest level, moved by r²SCAN's step from its k-point to the true top, and the gap of 3.6 eV is DD-RSH-CAM's by our DFT code. DD-RSH-CAM's share of exact exchange falls from 100% at short range to 20% at long range, which is the inverse of the crystal's electronic permittivity, and is half way between at 0.4 Å. Where a band edge is made of d levels whose shell isn't full, DD-RSH-CAM's gap can be far too wide: by 1 to 3 eV in the monoxides from MnO to NiO (Liu et al., 2020, J. Phys.: Condens. Matter 32, 015502). In our tests it is 0.7 eV too wide in TiO₂, whose shell is empty, and in LiCoO₂, whose cobalt has no moment, it is 6.5 eV where HSE06 gives 4.2. In our tests DD-RSH-CAM gives Cu₂O its measured gap, but makes those of CuCl, CuBr and CuI 0.5 to 0.8 eV too wide. Our DFT code then ran each of VASP's DD-RSH-CAM supercells again, with its own PAW files, starting from VASP's spins, and sought no other spin. The hybrid's energies and forces, the potentials for its size corrections and the perfect cell's levels are all our DFT code's. VASP's runs give only the shapes and heights of the defect's orbitals, which decide whether a state counts, and the atoms' shares of the spin.", "As the Fermi level rises through the gap, the defect's charge goes from +1 to 0. (+1/0) lies 2.35 eV above the valence-band top and 1.23 eV below the conduction-band bottom. No negative state was found to be stable in the gap.", "At a charge of +1, with one unpaired electron and 85% of the atoms' spin on one Ti, its nearest Ti (at first 2.27 Å away) moves about 0.1 Å outwards, and its 2 nearest Cu (at first 2.35 Å away) move about 0.45 Å outwards. At a charge of 0, its nearest Ti (at first 2.27 Å away) moves about 0.15 Å outwards, and its 2 nearest Cu (at first 2.35 Å away) move by under 0.05 Å on average.", "At a charge of +2, DD-RSH-CAM leaves a force of 0.9 eV/Å, net of any in the perfect cell, on an atom of a localised state that misses being stable by 0.22 eV, so that state might gain up to some tenths of an eV by relaxing.", "No run was made at a negative charge, since the search stops where PBEsol shows no level of the defect's own for more electrons, so such a state isn't ruled out."]}, "run_times": {"this_property": ["Our DFT code, r²SCAN DFPT permittivity and Born charges with their ground state (18 atoms, 32 k-points, further k-points of its own for the field's response): 22 s on 16 vCPUs (AMD EPYC).", "Our DFT code, RPA@r²SCAN dielectric matrix at one q-point with its ground state (18 atoms, 2 k-points, 1,734 empty bands, 150 eV screening cutoff): 63 s on 16 vCPUs (AMD EPYC).", "Our DFT code, DD-RSH-CAM single point (18 atoms, 32 k-points): 67 s on 16 vCPUs (AMD EPYC).", "Our DFT code, DD-RSH-CAM's screened stand-in single point with band energies (18 atoms, 32 k-points, bands at 1 k-point): 68 s on 16 vCPUs (AMD EPYC).", "Our DFT code, r²SCAN single point (18 atoms, 32 k-points): 9 s on 4 vCPUs (AMD EPYC).", "Our DFT code, HSE06 single point with band energies (18 atoms, 32 k-points, bands at 1 k-point): 68 s on 16 vCPUs (Intel Xeon).", "Our DFT code, r²SCAN single point with band energies (18 atoms, 64 k-points, bands at 4 k-points): 28 s on 4 vCPUs (Intel Xeon).", "Our DFT code, r²SCAN DFPT Γ-point phonons, permittivity and Born charges with their ground state (18 atoms, 32 k-points, further k-points of its own for the field's response): 53 s on 16 vCPUs (Intel Xeon).", "pydefect, finite-size charge corrections, 10 runs: 2 to 4 s each on 4 vCPUs, summing to 24 s.", "Our DFT code, DD-RSH-CAM single point of a supercell, 4 runs (1 k-point): from 3.0 min (71 atoms) to 22 min (71 atoms, spin-polarised) on 4 vCPUs (Intel Xeon), summing to 44 min.", "Its runs, timed or not, include those on the perfect crystal, and the semilocal search for the defect's structures."]}}